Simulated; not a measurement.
{"formula": "Ca3CuZn", "space_group": "C2/m", "property": "orbital make-up of the electronic states", "method": {"name": "r²SCAN, with Löwdin's projections of the states", "program": "our DFT code", "known_error": "In our tests on 61 crystals, our DFT code and VASP agreed within 0.05 eV on a centre and 1 point on a share nine times in ten, but another choice of orbitals often changes a share by 10 to 60% of itself, and typically moves a centre by 0.1 eV, or by 0.3 for an early metal's d and 0.7 for a metal's p."}, "notes": ["Our DFT code projects the states on free atoms' orbitals, made orthogonal by Löwdin's method, and our own script averages over energy, so counts and shares are approximate.", "A shell's centre is the mean energy of the middle 80% of its filled states, over all its element's atoms, and its marks are the means around their 10% and 90% points. Its count includes its share of the bonds, so a formally empty shell has one too.", "In our tests against measurement (in arXiv:1505.05245 and arXiv:2007.11150), r²SCAN put the d states of Zn and Cd 1.6 to 3.2 eV too high.", "Energies are from the Fermi level, and states are counted down to −12 eV, or −17 for Zn 3d. A shell may have gaps between its marks, so its centre is a mean and needn't be a level. Weight in a distant band can pull a mark far out, and the centre too.", "Densities of states are of both spins, and are converged to about 5%, except beside narrow peaks and in dips. Those at the Fermi level are averaged over about 0.1 eV, so beside a steep edge they take in its tail.", "The empty d shell of Ca is projected on for the shares, and not for the counts.", "The d shell of Ca is wide enough to take in part of the neighbours' states, so its weight at the Fermi level can be too high."], "caution": "Some of these results are doubtful; see the notes after them.", "values": {"filled_shells": {"Cu 3d": {"electrons_per_atom": 9.9, "centre_eV": -2.97, "lower_mark_eV": -3.4, "upper_mark_eV": -2.5}, "Zn 3d": {"electrons_per_atom": 10.0, "centre_eV": -7.24, "lower_mark_eV": -7.5, "upper_mark_eV": -7.0}}, "states_at_the_fermi_level_per_eV_per_atom": 0.73, "mean_states_per_eV_per_atom_in_ranges_from_the_fermi_level": {"−1.5 to 0 eV": 0.51, "−0.3 to 0 eV": 0.74, "0 to 0.3 eV": 0.71, "0 to 1.5 eV": 0.93}, "shares_at_the_fermi_level_percent": {"Ca 3d": 53, "Cu 3d": 2, "the rest": 45}, "states_at_the_fermi_level_per_eV_per_atom_of_its_element": {"Ca 3d": 0.64, "Cu 3d": 0.058, "Zn 3d": 0.007}}, "structure": {"cell": {"a": 10.423, "b": 6.617, "c": 8.947, "beta": 115.66}, "sites": [["Ca", "4i", 0.0145, 0, 0.2422], ["Ca", "4i", 0.295, 0, 0.6626], ["Ca", "4i", 0.3089, 0, 0.1395], ["Cu", "4g", 0, 0.3178, 0], ["Zn", "4h", 0, 0.3099, 0.5]], "relaxed_in": "r²SCAN", "starting_structure": "a calculated one from the Alexandria database"}, "ground_state": {"method": "r²SCAN", "program": "our DFT code", "energy_above_hull_meV_per_atom": 51, "magnetic_order": "none"}, "notes_on_the_results": {"notes": ["Within 1.5 eV of the Fermi level the density of states, per eV and atom and averaged over about 0.1 eV, is highest (1.14) at +0.90 eV. Within 1.5 eV of the Fermi level it is lowest (0.39) at −1.25 eV.", "The rest of the states lies in shells that aren't named, such as most elements' outer s, or in no orbital, as between the atoms. At the Fermi level it is so large that the named shells are a poor description. Most metals' empty p shells aren't projected on, so their neighbours' counts and shares take in part of that weight."]}, "run_times": {"this_property": ["Our DFT code, r²SCAN single point with density of states, 2 runs (10 atoms, 7×7×7 k-mesh, 13×13×13 k-mesh for the density of states): 1.9 to 2.2 min each on 16 vCPUs (Intel Xeon).", "Of these, the runs added for the analysis of the shells (methods run: r²SCAN) used 30 vCPU-minutes.", "Of these, the runs added for the analysis of the Fermi level (methods run: r²SCAN) used 36 vCPU-minutes.", "A calculation may also rest on runs that weren't added for it."]}}